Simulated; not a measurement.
{"formula": "Mn2SiSe4", "space_group": "Pnma", "property": "refractive index and optical absorption", "method": {"name": "r²SCAN by independent particles, moved to HSE06's gap, without excitons, local fields, phonons or spin–orbit coupling", "program": "dft", "known_error": "We have no test on magnets, and in our tests on 54 other crystals with direct gaps over 1.2 eV, it missed the refractive index measured below the gap by 3% on average."}, "notes": ["In a magnet one shift for all transitions is crude, and those within an ion's own shell, which colour many such crystals, are missing.", "The onsets share the error of HSE06's gap. In our tests on eight chalcogenides of divalent manganese, HSE06 missed the measured gap by 0.3 eV on average, and was about 1 eV too narrow in the one oxide.", "The remaining notes are on the crystal's structure and ground state.", "r²SCAN can choose the wrong magnetic order, or give one to a crystal that really has none."], "caution": "Some of these results are doubtful; see the notes after them.", "values": {"refractive_index_at_long_wavelengths": 2.6, "electronic_permittivity": 6.78, "refractive_index_at_589_nm": 2.82, "refractive_index_at_589_nm_by_polarisation": {"along a": 2.78, "along b": 2.77, "along c": 2.9}, "birefringence_at_long_wavelengths": 0.11, "birefringence_at_589_nm": 0.133, "abbe_number": null, "onset_of_direct_absorption_at_1_per_μm_eV": 2.56, "onset_above_band_gap_eV": 0.64, "onset_of_direct_absorption_at_10_per_μm_eV": 3.09, "direct_absorption_at_589_nm_per_μm": 0.0051, "efficiency_of_an_ideal_solar_cell_0.5_μm_thick_by_direct_absorption_percent": 8.9}, "structure": {"cell": {"a": 13.281, "b": 7.755, "c": 6.238}, "sites": [["Mn", "4a", 0, 0, 0], ["Mn", "4c", 0.2313, 0.25, 0.4926], ["Si", "4c", 0.4114, 0.25, 0.9058], ["Se", "4c", 0.0696, 0.25, 0.7421], ["Se", "4c", 0.4077, 0.25, 0.2673], ["Se", "8d", 0.1679, 0.5191, 0.2493]], "relaxed_in": "r²SCAN", "starting_structure": "a calculated one from the Materials Project"}, "ground_state": {"method": "r²SCAN", "program": "dft", "energy_above_hull_meV_per_atom": 7, "magnetic_order": "antiferromagnetic"}, "notes_on_the_results": {"notes": ["Every transition is moved up by 0.83 eV, which makes the least direct gap 1.92 eV, as in HSE06. That is also its band gap.", "The transition across r²SCAN's least direct gap, at Γ, is forbidden or nearly so: its Kane energy 2|p|²/m is under 0.01 eV. The first transition at that point whose mean Kane energy is 1 eV or more lies 1.96 eV higher.", "Direct absorption that is under 1 per μm, but can still matter in a thick piece, begins at the least direct gap of 1.92 eV.", "Some polarisation reaches 1 per μm at 2.48 eV, and at 2.61 eV all of them do, a spread of 0.13 eV. By axis, it is first reached at 2.57 eV along a, 2.48 eV along b and 2.61 eV along c.", "Up to 9 eV, the mean ε₂, smoothed, has a peak of 8.8 at 5.7 eV.", "Light of 589 nm lies above the direct gap, so the index there is the real part of a complex one, which we haven't tested and which can change fast with the wavelength. The mean index rises by 0.2389 from 656 to 486 nm, for an Abbe number of 7.6, which doesn't count, since the crystal absorbs at or near those wavelengths.", "Sunlight (AM1.5G) offers 16.4 mA/cm² above the band gap of 1.92 eV, of which a film 500 nm thick on a mirror, with no reflection at its front, absorbs 6.0. With only the radiative loss of a perfect absorber with that gap, a film's efficiency would be 8.9%.", "The remaining notes are on the crystal's structure and ground state.", "Without a U, the gap in r²SCAN of a compound with moments on an open d shell can be several times too narrow."]}, "run_times": {"this_property": ["HSE06 single point with band energies (28 atoms, 18 k-points, bands at 6 k-points, spin-polarised): 90 s on 32 vCPUs (AMD EPYC).", "r²SCAN single point with independent-particle optics, 2 runs (28 atoms, 72 k-points, spin-polarised): 2.1 min (1 k-point for the optics, 81 empty bands) and 51 min (159 empty bands) on 16 vCPUs (AMD EPYC).", "Together these used 15 vCPU-hours."]}}